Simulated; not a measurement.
{"formula": "Ag2MnSnSe4", "space_group": "Pmn2_1", "property": "altermagnetism and spin splitting", "method": {"name": "r²SCAN+rVV10", "program": "dft", "known_error": "Its classing of a given order agreed with a second analysis for all 137 antiferromagnets in our tests, so it is as sure as the calculated order and structure."}, "notes": ["In the calculated order, spins are opposed in half of the Mn–Mn pairs at 5.88 Å and in all at 6.98 Å. The real crystal's pattern can be another.", "The values leave out spin–orbit coupling.", "The remaining notes are on the crystal's structure and ground state.", "Another structure of this formula, one from our own calculations in space group I-4, lies 7 meV per atom below the crystal.", "Without a U, the gap in r²SCAN+rVV10 of a compound with moments on an open d shell can be several times too narrow.", "r²SCAN+rVV10 can choose the wrong magnetic order, or give one to a crystal that really has none."], "structure": {"cell": {"a": 8.223, "b": 7.402, "c": 6.976}, "sites": [["Ag", "4b", 0.2549, 0.1804, 0], ["Mn", "2a", 0, 0.6579, 0.026], ["Sn", "2a", 0, 0.3339, 0.5194], ["Se", "2a", 0, 0.3417, 0.1538], ["Se", "2a", 0, 0.6492, 0.663], ["Se", "4b", 0.2477, 0.8409, 0.1276]], "relaxed_in": "r²SCAN+rVV10", "starting_structure": "a calculated one from the Materials Project"}, "values": {"is_altermagnet": false, "largest_spin_moment_within_a_sphere_μB": 4.25, "best_other_order_less_best_altermagnet_meV_per_magnetic_atom": -5.4}, "ground_state": {"method": "r²SCAN+rVV10", "program": "dft", "energy_above_hull_meV_per_atom": 22, "magnetic_order": "antiferromagnetic"}, "notes_on_the_results": {"notes": ["It isn't an altermagnet, since a translation takes one spin's atoms to the other's, which makes the two spins' bands the same at every k-point. Of the orders that were searched, the best altermagnet lies 5.4 meV per Mn higher. That compares the best order of each sort on the structure and k-points of the search's rougher runs, and so leaves out what each gains by relaxing."]}}